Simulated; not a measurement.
{"formula": "Ba2Ta6O15(TeO3)2", "space_group": "C2/m", "property": "band gap", "method": {"name": "HSE06, without phonons or spin–orbit coupling, but for the values that name the coupling", "program": "dft"}, "notes": ["HSE06's band edges were sought on its k-mesh, at points where the ground state's bands lie at or near their edges, and where its own levels pointed to a narrower gap. So a place that symmetry doesn't fix is usually taken from those bands, and is only rough.", "The change that spin–orbit coupling makes to the gap is from HSE06 made self-consistent with it.", "Coordinates of k are in the reciprocal axes of the conventional cell."], "structure": {"cell": {"a": 16.751, "b": 5.694, "c": 9.613, "beta": 96.77}, "sites": [["Ba", "4i", 0.1372, 0, 0.5283], ["Ta", "4i", 0.0996, 0, 0.9192], ["Ta", "4i", 0.3236, 0, 0.8264], ["Ta", "4i", 0.4793, 0, 0.3355], ["Te", "4i", 0.2748, 0, 0.2481], ["O", "2a", 0, 0, 0], ["O", "4h", 0, 0.2791, 0.5], ["O", "4i", 0.2093, 0, 0.8479], ["O", "4i", 0.358, 0, 0.3975], ["O", "4i", 0.4181, 0, 0.721], ["O", "8j", 0.066, 0.2412, 0.7792], ["O", "8j", 0.1454, 0.2487, 0.0536], ["O", "8j", 0.218, 0.2404, 0.3307]], "relaxed_in": "r²SCAN", "starting_structure": "a measured one from the Crystallography Open Database"}, "values": {"band_gap_eV": 4.4, "gap_type": "indirect", "valence_top_at": "zone-boundary point k = (1, 0, −0.5)", "conduction_bottom_at": "near k = (0, 0.07, 0.5)", "least_direct_gap_eV": 4.46, "least_direct_gap_at": "zone-boundary point k = (1, 0, −0.5)", "band_gap_with_spin_orbit_eV": 4.32, "least_direct_gap_with_spin_orbit_eV": 4.43}, "ground_state": {"method": "r²SCAN", "program": "dft", "energy_above_hull_meV_per_atom": 0, "band_gap_eV": 3.41, "band_gap_with_spin_orbit_eV": 3.31, "magnetic_order": "none"}, "notes_on_the_results": {"on_the_method": {"known_error": "In our tests on 35 oxides of early transition metals to which it gave over 4 eV, HSE06's gap was always wider than the measured one, mostly an edge of absorption, by 1.0 eV on average."}}, "run_times": {"this_property": ["HSE06 single point with band energies, 2 runs (31 atoms): 30 s (10 k-points, bands at 2 k-points) and 43 s (12 k-points, bands at 5 k-points) on 16 vCPUs.", "HSE06+SOC single point with band energies (31 atoms, 10 k-points, bands at 2 k-points): 1.7 min on 32 vCPUs (AMD EPYC).", "Together these used 74 vCPU-minutes."]}}